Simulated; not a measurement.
{"film": "amorphous In–Ga–Zn oxide (In:Ga:Zn = 2:2:1)", "defect": "one F in place of an O", "series": "F atoms in place of O in amorphous In–Ga–Zn oxide (In:Ga:Zn = 2:2:1), from site to site", "method": "Plane-wave PAW DFT in our DFT code, at the one k-point (¼, ¼, ¼) and at the film's own fixed lattice. r²SCAN found the structures, with the middle of a smooth cutoff at 330 eV in the searches and then at 540 eV. HSE06, DD-PBE0 and HISS are single points at those structures, at 510 eV. DD-PBE0 has 1/ε∞ = 0.278 of exact exchange, by the film's calculated ε∞, and HISS is a double range-separated hybrid. An even number of electrons was relaxed without spin, and then tested for a lower magnetic state in r²SCAN, but not in the hybrids. \"HSE06, relaxed\" is no single point, but has each structure converged again in HSE06. At each charge DFT relaxed starting structures about the site. Where a first round of those gave a form of the wanted sort, with an even number of electrons, a learned potential proposed more. The lowest form of that sort was taken, which needn't be the lowest in the cell. Where hops were searched, it then settled, step by step, into any lower minimum that it reaches with its charge kept, either over less than 0.2 eV or, if that minimum is no hop away, by a way no higher than its lowest hop. The film wasn't annealed about it. At +1 it's the ion F⁻ at the chosen O's site, or within 2.5 Å of it. At −1, r²SCAN searched for a form that traps two further electrons on metals, of which one lies within 4.2 Å of that site or of the ion. Where there is none, or the level (+1/−1) lies over the conduction edge, it's a shallow donor as far as this search shows, and any such trap is at most metastable. Its starts had the ion at or beside its site, so that form and level are for an ion that has had no time to diffuse away. Parting into a neutral vacancy and a distant ion is often lower, and is estimated apart, where both were calculated. That adds the vacancy's formation energy to that of the added ion that is its cell's lowest in r²SCAN, with no interaction or barrier. Charge 0 wasn't searched, since all three traps of one electron that we tested gave it to the band in a larger cell. A formation energy has the Fermi level at the same method's conduction edge, counts F from ½F₂ and O from ½O₂ at rest, and has Kumagai and Oba's correction for a charge's images. A level (q/q′) is the Fermi level at which those charges' lowest forms tie. Unless they say otherwise, levels are counted from the same method's conduction edge in the perfect cell, with its atoms at rest, so a positive one is in the band. The valence edge is that cell's highest filled level, and a level under it means that the holes would rather be in the band. Two charges' forms may lie at different places, and what is calculated from both then includes the energy of that move. The edges are from a 2×2×2 mesh through Γ. Electrons that spread over more than a quarter of the atoms are the band's, and give no value. Atoms' charges and spins, lengths and harmonic wavenumbers are r²SCAN's, the last with all but the defect's own atoms held. A free energy adds the ideal gases, those atoms' modes and an O₂'s spin states, less the chosen O's three modes for each O of the film that those atoms include or replace, and no other change in the film's vibrations or edges. To see whether the glass itself had relaxed, each of r²SCAN's forms was undone and relaxed, which can miss a gain. A form one hop away wasn't, and may include one. It's the end of a hop that was recorded, and others may end lower. In, Ga and Zn count as bonded to O, F or N within 2.65, 2.35 and 2.5 Å, and to Cl within 0.35 more. Two anions are bonded within 2.1 Å, or 2.3 with Cl. A metal's count of O leaves out an added O₂. Its bond to O is broken or made if it passes that length by 0.15 Å on both sides. Coordinates are in Å from the middle of the defect's anions, or from the O that has most of a lone hole, as are a form's distances to the chosen site and to other forms. The film's change leaves out any atom that is added or taken out, with its bonds.", "film's_making": "The film is modelled by 8 cubic, periodic and stoichiometric cells of 168 atoms, with no surface and no hydrogen of their own. A learned potential cooled each from a melt, at 10 K/ps from 1,900 to 700 K, at no pressure. r²SCAN relaxed the cells to zero pressure, though a cube keeps a shear stress of about 1 GPa, and aged them: it put a vacancy (neutral, and +2) or a proton at each O, or a hydride beside each metal atom, relaxed, undid that and relaxed again, and kept any form that was over 0.04 eV lower with no O–O or metal–metal bond. A wider search can still find lower ones. A sputtered or ALD film isn't made so, and its structure may differ.", "known_errors": "At 30 sites of ten such defects in three compositions, r²SCAN's search was repeated with up to twice the starts and other random shakes. Of their 55 forms, 51 kept their energy within 0.05 eV. The other four differed by 0.3 to 0.5 eV (20 to 35% of r²SCAN's mean gap), two each way, so a search can miss a lower form. The two that fell were among the five traps beside F or Cl, so the level (+1/−1) may well be too high, there by 0.15 eV. In cells four times as large, relaxed again in r²SCAN at the lower cutoff and with no new search, 55 formation energies moved by 0.13 eV, and 39 levels by 0.12 (root mean squares; both about 9% of that gap). Those of charged added O, of two holes and of two trapped electrons moved by up to 0.5. At the same structures, 16 r²SCAN levels differed in VASP by 0.04 eV, and 47 formation energies by 0.08 (root mean squares; 3 and 6% of that gap). From each method's conduction edge, 27 two-electron levels of added O, and of N, F or Cl in an O's place, lay on average 0.60 eV higher in r²SCAN than in the RPA with G₀W₀'s edge, and 0.42 higher in HSE06 (20 and 14% of G₀W₀'s gap). DD-PBE0's and HISS's differed from the RPA's by 2 and 4% of it (root mean squares).", "lab_check": "No energy or level of this defect in an amorphous film was compared with a measurement, so those and their trends with composition are unchecked. In crystals, the enthalpies of making ZnF₂ and GaF₃ from their metals' oxides and F₂, with O₂ given off, were compared with measured ones, at 298 K and with r²SCAN's harmonic modes. HSE06's were 2.5% off (0.05 eV for each F; a root mean square), within our bar of 0.2 eV, r²SCAN's and DD-PBE0's 3%, and HISS's 6%. In crystalline In₂O₃ and ZnO, r²SCAN's search found no form that traps further electrons. That agrees with measured films of In₂O₃ and (Mg,Zn)O, in which F is a shallow donor, though most of their F gives no carrier. HSE06's gap of amorphous InGaZnO₄ is 21% under measured ones, and DD-PBE0's and HISS's are 8 to 9% over.", "cell": {"atoms": "In28 Ga28 Zn14 O98", "side_Å": 12.92, "film's_density_g/cm³": 5.88}, "site": "cell 1, site 134 (In3Zn), an O that was chosen at random, apart from its cell's others", "that_O_in_the_perfect_film": {"its_metals_(and_how_many_O_each_has)": "Zn at 1.91 Å (4 O), In at 2.14 Å (6 O), In at 2.18 Å (5 O), In at 2.25 Å (6 O)", "Bader_charge_e": -1.29, "electron's_potential_energy_over_the_mean_at_O_eV": 0.37, "atoms_within_3.5_Å_of_it_xyz": "O 0.00 0.00 0.00; Zn 1.38 0.13 1.32; In -0.10 -2.13 -0.15; In -1.81 1.13 0.44; In 0.76 1.72 -1.22; O -2.40 -0.54 -0.75; O 2.54 0.94 -0.04; O 0.98 -1.89 1.89; O -0.52 2.89 0.03; O 1.40 0.19 -2.59; O 1.93 -2.00 -1.05; O -1.45 1.16 2.41; O -1.25 1.77 -2.18; In -1.70 -0.21 -2.70; O -0.70 -2.18 -2.27; Zn 3.00 -0.40 -1.49"}, "cell's_gap_eV": {"r²SCAN": 1.49, "HSE06": 2.59, "DD-PBE0": 3.56, "HISS": 3.53, "HSE06, relaxed": 2.65}, "calculated_static_permittivity_in_the_correction": 12.5, "charges": [{"charge": "+1", "starting_structures": "23", "it_is": "a fluoride ion", "its_anions": [{"atom": "F", "its_metals_(and_how_many_O_each_has)": "Zn at 2.02 Å (3 O), In at 2.17 Å (5 O), In at 2.47 Å (5 O), In at 2.56 Å (5 O)", "Bader_charge_e": -0.8}], "from_the_chosen_site_Å": 0.17, "film's_change": {"furthest_move": "Zn by 0.86 Å", "move_over_0.5_Å": "1 Zn and 1 O", "bonds_broken": "1 Zn–O", "bonds_made": "1 Zn–O"}, "atoms_within_3.5_Å_xyz": "F 0.00 0.00 0.00; Zn 1.01 1.11 1.35; In -0.02 -2.17 -0.03; In -1.92 1.51 0.39; O -2.41 -0.22 -0.70; In 0.87 2.00 -1.34; O 0.01 2.65 0.45; O 2.45 1.14 -0.05; O 0.87 -1.79 1.93; O 1.31 0.33 -2.54; O 1.92 -1.90 -1.00; O -1.41 1.28 2.32; O -0.72 -2.03 -2.13; O -1.25 1.99 -1.93; In -1.67 -0.05 -2.63; Zn 2.94 -0.27 -1.38; O -1.62 -2.75 1.23", "its_own_atoms'_wavenumbers_cm⁻¹": [401, 305, 208], "formation_energy_eV": {"r²SCAN": -1.48, "HSE06": -1.29, "DD-PBE0": -0.9, "HISS": -0.99, "HSE06, relaxed": -1.25}, "of_which_the_images'_correction_in_r²SCAN_eV": 0.12, "to_add_for_a_free_energy_eV": {"against": "1 bar of F₂ and 0.2 bar of O₂", "100 °C": -0.06}}, {"charge": "−1", "starting_structures": "34, of which 34 shared their charge with a band, or had no bond to hold it", "no_form": "r²SCAN found none here, and the hybrids weren't tried."}], "levels_from_the_conduction_edge_eV": "None was found: in r²SCAN no form kept further electrons at the defect, so there it's probably a shallow donor.", "note_on_the_runs": "A run of rough relaxations has up to four, with the time of all and the steps of the longest.", "run_times": ["rough r²SCAN relaxations of a search, in our DFT code, 18 runs (168 atoms): 77 to 1,669 s each on 4 vCPUs (AMD EPYC, Intel Xeon).", "relaxations with a learned potential, and not DFT (168 atoms): 5 s on one shared H100.", "r²SCAN relaxation and single point, in our DFT code (168 atoms): 250 s on 8 vCPUs (Intel Xeon).", "single points in HSE06, DD-PBE0, HISS, with the search for lower states, in our DFT code (168 atoms): 54 s on one H100.", "HSE06 relaxation and single point, in our DFT code (168 atoms): 27 s on one H100.", "r²SCAN force constants by finite differences, in our DFT code, 2 runs (168 atoms): 196 to 673 s each on 8 vCPUs (AMD EPYC, Intel Xeon).", "the molecule F₂ in each method, with its modes, in our DFT code (2 atoms): 147 s on 8 vCPUs (AMD EPYC).", "the molecule O₂ in each method, in our DFT code (2 atoms): 53 s on one H100.", "rough r²SCAN relaxations of a search, in our DFT code (168 atoms): 8 s on one H200.", "r²SCAN relaxation and single point, in our DFT code (168 atoms): 14 s on one H100.", "single points in HSE06, DD-PBE0, HISS, with the search for lower states, in our DFT code (168 atoms): 48 s on one H200.", "HSE06 relaxation and single point, in our DFT code (168 atoms): 25 s on one H200.", "single points in r²SCAN, HSE06, DD-PBE0, HISS, with the search for lower states, in our DFT code (168 atoms): 119 s on one H200.", "single points in HSE06, with the search for lower states, in our DFT code (168 atoms): 37 s on one H200."]}